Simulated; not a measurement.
{"formula": "Hg3Se2Cl2", "space_group": "I2_13", "property": "point defect", "of": {"defect": "Cl on Se's site"}, "method": {"name": "HSE06 supercell at one k-point, with the atoms held where r²SCAN+rVV10 left them after a search in PBEsol, and corrected for its size", "program": "VASP 6.6.1, with our DFT code for the band gap and the permittivities, and pydefect 0.10.1 for the correction"}, "notes": ["Charges from +1 to −1 were calculated, in a supercell of 56 atoms whose images lie 12.8 Å apart. There, at one mean-value k-point, away from Γ, VASP relaxed twelve defect structures with PBEsol, and then, with r²SCAN+rVV10, the best at each charge that the defect held. A relaxation stops, often at its first step in the second functional, once it is predicted to gain under 4 meV more in the first or 8 meV in the second, and that gain is counted. One that runs out of steps may have up to 50 meV left. The size correction (after Kumagai and Oba) uses a static permittivity of 14.2.", "Only the nearest neighbours are listed, so longer bonds may be left out.", "The remaining notes are on the crystal's structure and ground state.", "The gap in r²SCAN+rVV10 is typically 20 to 30% too narrow, by our tests."], "caution": "Some of these results are doubtful; see the notes after them.", "values": {"host_band_gap_eV": 2.89, "stable_charges": [1, -1], "transition_levels": [{"charges": "+1/-1", "above_valence_band_eV": 2.26, "below_conduction_band_eV": 0.63}]}, "structure": {"cell": {"a": 9.058}, "sites": [["Hg", "12b", 0.3084, 0, 0.25], ["Se", "8a", 0.2768, 0.2768, 0.2768], ["Cl", "8a", 0.0189, 0.0189, 0.0189]], "relaxed_in": "r²SCAN+rVV10", "starting_structure": "a measured one from the Crystallography Open Database"}, "ground_state": {"method": "r²SCAN+rVV10", "program": "our DFT code", "energy_above_hull_meV_per_atom": 0, "magnetic_order": "none"}, "notes_on_the_results": {"notes": ["VASP then ran HSE06 on four of the defect's structures and on the perfect cell, with the atoms held. Those are the states that were stable in r²SCAN or might become so, and the hybrid hasn't tested any other charge. The valence-band top is the perfect cell's highest level, moved by r²SCAN's step from its k-point to the true top, and the gap of 2.9 eV is HSE06's by our DFT code. These values leave out spin–orbit coupling, which narrows the ground state's gap by 0.02 eV.", "As the Fermi level rises through the gap, the defect's charge goes from +1 to −1. (+1/−1) lies 2.26 eV above the valence-band top and 0.63 eV below the conduction-band bottom. It takes more than one electron at once (negative U), and there the charge 0 lies 0.53 eV higher.", "Counting from the valence-band top, the study from r²SCAN+rVV10's energies, in the same gap, has (+1/−1) at 2.10 eV.", "At a charge of +1, it has 3 Hg at 2.55 to 2.78 Å, where Se had 3 Hg at 2.54 Å, and lies 0.3 Å off the site. At a charge of −1, it has 1 Hg at 2.40 Å, where Se had 3 Hg at 2.54 Å (of which 2 Hg are now 3.36 to 3.41 Å away), and lies 1.1 Å off the site, and one Hg atom has moved 0.8 Å off its site.", "HSE06 often makes so wide a gap too narrow, by a few tenths of an eV or, in the widest, by over 2 eV, so levels may lie further from one edge or both than is given, and one just inside the true gap may be missed."], "on_the_method": {"known_error": "This sort of defect wasn't checked systematically, but donors' levels deeper than 0.1 eV were 0.3 eV from measured ones on average, and anion vacancies' 0.5 eV."}}, "run_times": {"this_property": ["Our DFT code, r²SCAN single point, 2 runs (14 atoms): 10 s (3×3×3 k-mesh) and 23 s (5×5×5 k-mesh) on 4 vCPUs (Intel Xeon).", "Our DFT code, r²SCAN single point with band energies, 2 runs (14 atoms, 3×3×3 k-mesh): 20 s (bands at 9 k-points) and 23 s (bands at 22 k-points) on 4 vCPUs (Intel Xeon).", "Our DFT code, HSE06 single point with band energies (14 atoms, 3×3×3 k-mesh, bands at 1 k-point): 30 s on 16 vCPUs (AMD EPYC).", "Our DFT code, r²SCAN single point with band energies (14 atoms, 4×4×4 k-mesh, bands at 4 k-points): 19 s on 4 vCPUs (Intel Xeon).", "Our DFT code, r²SCAN DFPT Γ-point phonons, permittivity and Born charges with their ground state (14 atoms, 4×4×4 k-mesh, further k-points of its own for the field's response): 45 s on 16 vCPUs (AMD EPYC).", "pydefect, finite-size charge corrections, 18 runs: 1 to 3 s each on 4 vCPUs, summing to 40 s.", "Its runs, timed or not, include those on the perfect crystal, and the semilocal search for the defect's structures."]}}